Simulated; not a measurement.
{"formula": "BaSr3Au4", "space_group": "Im-3m", "property": "Bader charges", "method": {"name": "r²SCAN, with Bader's analysis of the density", "program": "our DFT code", "known_error": "In our tests on over 100 crystals, our DFT code's and VASP's mean charges of an element differed by 0.01 e in the median, and by about 0.3 e at most, in perchlorates, where our DFT code's match a calculation with all the electrons."}, "notes": ["A Bader charge is not an oxidation state: in a salt it's usually smaller, and in an alloy it also counts how the atoms share the space.", "Our own script averages the atoms' charges, and gives any maximum of the density on a bond between two like atoms of a non-metal or metalloid to those atoms.", "Electrons between the atoms, as in an electride, count as an atom's unless the density has a maximum there.", "The values leave out spin–orbit coupling."], "structure": {"cell": {"a": 7.707}, "sites": [["Ba", "2a", 0, 0, 0], ["Sr", "6b", 0, 0.5, 0.5], ["Au", "8c", 0.25, 0.25, 0.25]], "relaxed_in": "r²SCAN", "starting_structure": "a calculated one from the Alexandria database"}, "values": {"mean_charges_e": {"Ba": 1.2, "Sr": 1.37, "Au": -1.32}, "mean_basin_volumes_Å3": {"Ba": 25.8, "Sr": 19.9, "Au": 35.9}}, "ground_state": {"method": "r²SCAN", "program": "our DFT code", "energy_above_hull_meV_per_atom": 58, "magnetic_order": "none"}, "run_times": {"this_property": ["Our DFT code, r²SCAN single point with Bader charges (8 atoms, 8×8×8 k-mesh): 13 s on 4 vCPUs (AMD EPYC)."]}}